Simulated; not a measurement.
{"series": "Competing phases: rutile TiO₂ with 2 In for Ti and 1 M for Ti in 8 formula units, in the lowest arrangement found, stress-free", "what_changes": "M", "about": "These values are gathered from the members' own records, and the series may have further members that aren't given here. A pair of members is compared in the methods that have both. The methods disagree on it if two put it in opposite orders, each by more than any stated margin, and it's otherwise too close to tell if one is within that margin. Signs are counted likewise. A percentage is null where the mean size is within the margin. Agreement between methods doesn't show that they're right.", "quantities": [{"quantity": "the anatase phase's energy over the rutile one's, in meV per formula unit", "methods_and_checks": ["DFT in VASP at 0 K, in small ordered cells, from structures that the learned potential PET-MAD proposed. Each functional has its own relaxations, but for HSE06, which is on the r²SCAN+rVV10 structures. Of the checks against measurements that bear on such cells, r²SCAN+rVV10 passed none and missed 1, as the members' records say. A doped cell is one arrangement in one shape of cell, either of which can decide the sign of a change. Every method here puts undoped anatase, brookite and α-PbO₂-type TiO₂ below rutile, though all three are measured to lie above it."], "members": [{"member": "Mo", "note": "As the cell repeats, its added Mo and In atoms form endless rows of sites under 4.7 Å apart. The anatase cell ends in another form in r²SCAN+rVV10 than in PBEsol and the LDA, so their values are for different structures, in which some distances differ by about 2.3 Å or more, even at one volume. The anatase cell is partly rebuilt, since in r²SCAN+rVV10 its framework has 2 bonds that the ideal phase lacks. HSE06's energy for the anatase cell isn't for the form that r²SCAN+rVV10 kept, but for another of that functional's relaxed forms, which HSE06 puts 20 meV per formula unit lower.", "r²SCAN+rVV10": 66.9, "PBEsol": 8.6, "LDA": 26.3, "HSE06": -4.1}, {"member": "W", "note": "As the cell repeats, its added W and In atoms form endless rows of sites under 4.7 Å apart.", "r²SCAN+rVV10": 58.7, "PBEsol": -5.5, "LDA": 18.2, "HSE06": -23.8}], "agreement": {"margin": 1.5, "all methods": {"on_each_member's_sign": {"agree": 0, "disagree": 2}, "on_each_pair's_order": {"agree": 1, "disagree": 0}}, "PBEsol against r²SCAN+rVV10": {"on_each_member's_sign": {"agree": 1, "disagree": 1}, "on_each_pair's_order": {"agree": 1, "disagree": 0}, "mean_difference": -61.2, "mean_absolute_difference_as_percent_of_the_mean_size": 97.5, "mean_absolute_difference_in_changes_between_members_as_percent_of_their_mean_size": 72.0}, "LDA against r²SCAN+rVV10": {"on_each_member's_sign": {"agree": 2, "disagree": 0}, "on_each_pair's_order": {"agree": 1, "disagree": 0}, "mean_difference": -40.6, "mean_absolute_difference_as_percent_of_the_mean_size": 64.6, "mean_absolute_difference_in_changes_between_members_as_percent_of_their_mean_size": 1.2}, "HSE06 against r²SCAN+rVV10": {"on_each_member's_sign": {"agree": 0, "disagree": 2}, "on_each_pair's_order": {"agree": 1, "disagree": 0}, "mean_difference": -76.8, "mean_absolute_difference_as_percent_of_the_mean_size": 122.2, "mean_absolute_difference_in_changes_between_members_as_percent_of_their_mean_size": 140.2}}}, {"quantity": "the α-PbO₂-type phase's energy over the rutile one's, in meV per formula unit", "methods_and_checks": ["DFT in VASP at 0 K, in small ordered cells, from structures that the learned potential PET-MAD proposed. Each functional has its own relaxations, but for HSE06, which is on the r²SCAN+rVV10 structures. Of the checks against measurements that bear on such cells, r²SCAN+rVV10 passed none and missed 1, as the members' records say. A doped cell is one arrangement in one shape of cell, either of which can decide the sign of a change. Every method here puts undoped anatase, brookite and α-PbO₂-type TiO₂ below rutile, though all three are measured to lie above it."], "members": [{"member": "Mo", "note": "As the cell repeats, its added Mo and In atoms form endless rows of sites under 4.7 Å apart.", "r²SCAN+rVV10": -70.2, "PBEsol": -60.0, "LDA": -79.1, "HSE06": -38.0}, {"member": "W", "note": "As the cell repeats, its added W and In atoms form endless rows of sites under 4.7 Å apart.", "r²SCAN+rVV10": -85.0, "PBEsol": -73.7, "LDA": -87.6, "HSE06": -59.1}], "agreement": {"margin": 1.5, "all methods": {"on_each_member's_sign": {"agree": 2, "disagree": 0}, "on_each_pair's_order": {"agree": 1, "disagree": 0}}, "PBEsol against r²SCAN+rVV10": {"on_each_member's_sign": {"agree": 2, "disagree": 0}, "on_each_pair's_order": {"agree": 1, "disagree": 0}, "mean_difference": 10.8, "mean_absolute_difference_as_percent_of_the_mean_size": 13.9, "mean_absolute_difference_in_changes_between_members_as_percent_of_their_mean_size": 7.4}, "LDA against r²SCAN+rVV10": {"on_each_member's_sign": {"agree": 2, "disagree": 0}, "on_each_pair's_order": {"agree": 1, "disagree": 0}, "mean_difference": -5.75, "mean_absolute_difference_as_percent_of_the_mean_size": 7.4, "mean_absolute_difference_in_changes_between_members_as_percent_of_their_mean_size": 42.6}, "HSE06 against r²SCAN+rVV10": {"on_each_member's_sign": {"agree": 2, "disagree": 0}, "on_each_pair's_order": {"agree": 1, "disagree": 0}, "mean_difference": 29.1, "mean_absolute_difference_as_percent_of_the_mean_size": 37.4, "mean_absolute_difference_in_changes_between_members_as_percent_of_their_mean_size": 42.6}}}]}